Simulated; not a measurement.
{"formula": "Tm4O4(BO3)Cl", "space_group": "P2_1/c", "property": "point defect", "of": {"defect": "Cl on O's site", "site": ["O", "4e", 0.1809, 0.1176, 0.2825]}, "method": {"name": "HSE06 supercell at one k-point, with the atoms held where r²SCAN left them after a search in PBEsol, and corrected for its size", "program": "VASP 6.6.1, with our DFT code for the band gap and the permittivities, and pydefect 0.10.1 for the correction"}, "notes": ["Only the nearest neighbours are listed, so longer bonds may be left out.", "The remaining notes are on the crystal's structure and ground state.", "Tm is calculated as trivalent, with its 4f electrons held in the core, so their moment and levels are left out. Its PAW file is pslibrary's, regenerated with an added f projector that was set by agreement with VASP.", "Tm's empty 4f level may really lie below the conduction band, and narrow the gap.", "The gap in r²SCAN is usually too narrow, unless a real 4f level lies inside it."], "caution": "Some of these results are doubtful; see the notes after them.", "values": {"host_band_gap_eV": 6.53, "stable_charges": [1, 0, -1], "transition_levels": [{"charges": "+1/0", "above_valence_band_eV": 5.62, "below_conduction_band_eV": 0.91}, {"charges": "0/-1", "above_valence_band_eV": 5.75, "below_conduction_band_eV": 0.78}]}, "structure": {"cell": {"a": 8.403, "b": 7.875, "c": 11.953, "beta": 118.92}, "sites": [["Tm", "4e", 0.0677, 0.1403, 0.4184], ["Tm", "4e", 0.0722, 0.6169, 0.4067], ["Tm", "4e", 0.295, 0.1239, 0.7768], ["Tm", "4e", 0.3178, 0.6147, 0.7778], ["B", "4e", 0.3701, 0.1317, 0.0859], ["O", "4e", 0.04, 0.1226, 0.5971], ["O", "4e", 0.0765, 0.6205, 0.5928], ["O", "4e", 0.1809, 0.1176, 0.2825], ["O", "4e", 0.1874, 0.6374, 0.2716], ["O", "4e", 0.2705, 0.1091, 0.9559], ["O", "4e", 0.3869, 0.2072, 0.6334], ["O", "4e", 0.4415, 0.5022, 0.6674], ["Cl", "4e", 0.3802, 0.6552, 0.0293]], "relaxed_in": "r²SCAN", "starting_structure": "a calculated one from the Materials Project"}, "ground_state": {"method": "r²SCAN", "program": "our DFT code", "energy_above_hull_meV_per_atom": 2, "magnetic_order_without_4f_moments": "none"}, "notes_on_the_results": {"notes": ["Charges from +1 to −1 were calculated, in a supercell of 104 atoms whose images lie 11.5 Å apart. There, at one mean-value k-point, away from Γ, VASP relaxed 13 defect structures with PBEsol, and then, with r²SCAN, the best at each charge that the defect held. A relaxation stops, often at its first step in the second functional, once it is predicted to gain under 4 meV more in the first or 8 meV in the second, and that gain is counted. One that runs out of steps may have up to 50 meV left. The size correction (after Kumagai and Oba) uses a static permittivity of 9.2 to 12.7 by axis. Of three sites it is on the one that is lowest at a charge of +1, by 0.39 and 1.28 eV in PBEsol. Its other charges were started only there, and on another site its levels may differ. Of the seven sites that O has, only three were calculated.", "VASP then ran HSE06 on three of the defect's structures and on the perfect cell, with the atoms held. Those are the states that were stable in r²SCAN or might become so, and the hybrid hasn't tested any other charge. The valence-band top is the perfect cell's highest level, moved by r²SCAN's step from its k-point to the true top, and the gap of 6.5 eV is HSE06's by our DFT code. The 4f electrons of Tm are held in the core, so any band edge, level or trapping that they would bring is left out.", "As the Fermi level rises through the gap, the defect's charge goes from +1 to 0, then −1. (+1/0) lies 5.62 eV above the valence-band top and 0.91 eV below the conduction-band bottom. (0/−1) lies 5.75 eV above the valence-band top and 0.78 eV below the conduction-band bottom.", "Counting from the valence-band top, the study from r²SCAN's energies, in the same gap, has (+1/0) at 5.58 eV; (0/−1) at 5.74 eV.", "At a charge of +1, it has 4 Tm at 2.61 to 2.70 Å, 5 O at 2.82 to 3.18 Å and 2 Cl at 3.09 to 3.15 Å, where O had 4 Tm at 2.18 to 2.27 Å, 5 O at 2.74 to 3.24 Å and 1 Cl at 3.27 Å, and lies 0.4 Å off the site, and one Tm atom has moved 0.8 Å away from the defect's site. At a charge of 0, with one unpaired electron and 68% of the atoms' spin on five Tm, it has 4 Tm at 2.58 to 2.68 Å, 2 O at 2.81 to 3.06 Å and 1 Cl at 3.09 Å, where O had 4 Tm at 2.18 to 2.27 Å, 2 O at 2.74 to 2.83 Å and 1 Cl at 3.27 Å, and lies 0.5 Å off the site, and one Tm atom has moved 0.9 Å away from the defect's site. At a charge of −1, it has 4 Tm at 2.59 to 2.69 Å, 2 O at 2.81 to 3.09 Å and 1 Cl at 3.11 Å, where O had 4 Tm at 2.18 to 2.27 Å, 2 O at 2.74 to 2.83 Å and 1 Cl at 3.27 Å, and lies 0.5 Å off the site, and one Tm atom has moved 0.9 Å away from the defect's site.", "The charge 0 is stable by only 0.06 eV, which is within this method's error, so it may not be stable at all. In the study in r²SCAN, the last electron at a charge of −1 is bound hardly more deeply, if at all, than one that traps itself in the perfect crystal, which gains perhaps 0.82 eV with its self-interaction avoided. So it may belong or pass to the host, and that charge may not be stable. HSE06 often makes so wide a gap too narrow, by a few tenths of an eV or, in the widest, by over 2 eV, so levels may lie further from one edge or both than is given, and one just inside the true gap may be missed."], "on_the_method": {"known_error": "This sort of defect wasn't checked systematically, but donors' levels deeper than 0.1 eV were 0.3 eV from measured ones on average, and anion vacancies' 0.5 eV."}}, "run_times": {"this_property": ["Our DFT code, r²SCAN single point (52 atoms, 18 k-points): 16 s on 16 vCPUs (AMD EPYC).", "Our DFT code, HSE06 single point with band energies (52 atoms, 12 k-points, bands at 1 k-point): 3.5 min on 32 vCPUs (AMD EPYC).", "Our DFT code, r²SCAN single point with band energies (52 atoms, 30 k-points, bands at 4 k-points): 17 s on 16 vCPUs (AMD EPYC).", "Our DFT code, r²SCAN DFPT Γ-point phonons, permittivity and Born charges with their ground state (52 atoms, 18 k-points, 32-point k-mesh for the field's response in a reduced basis): 62 min on 16 vCPUs (AMD EPYC).", "pydefect, finite-size charge corrections, 14 runs: 2 to 3 s each on 4 vCPUs (AMD EPYC), summing to 32 s.", "Its runs, timed or not, include those on the perfect crystal, and the semilocal search for the defect's structures."]}}